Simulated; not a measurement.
{"formula": "CrNb2O6", "space_group": "C2/m", "property": "magnetocrystalline anisotropy and orbital moments", "method": {"name": "r²SCAN with spin–orbit coupling, in the projected form, by second variation", "program": "dft", "known_error": "Our tests hardly cover such a crystal, and so don't give its error. r²SCAN has no unique form for spins that can tilt. On 60 random magnets with small cells, in the DFT code but with older PAW data and coarser k-meshes, the spin–orbit part in its multicollinear form, which we trust less, differed from the projected form's by a median of 21%, and had the other sign for 6. In the projected form, second variation came within 10% of self-consistent runs for 56 of the 58 of those that had both."}, "notes": ["These values belong to the calculated collinear order, which may well not be the real one, and another order would have others.", "The anisotropy is for 0 K, and includes the dipolar energy. We haven't tested the orbital moments against measurements.", "The remaining notes are on the crystal's structure and ground state.", "In our tests on oxides, the gap in r²SCAN with a U missed measured ones by 0.5 eV on average, and was about as often too wide as too narrow.", "r²SCAN+U can choose the wrong magnetic order, or give one to a crystal that really has none."], "caution": "Some of these results are doubtful; see the notes after them.", "structure": {"cell": {"a": 9.849, "b": 3.775, "c": 6.649, "beta": 114.81}, "sites": [["Cr", "2a", 0, 0, 0], ["Nb", "4i", 0.1835, 0, 0.6461], ["O", "4i", 0.0163, 0, 0.709], ["O", "4i", 0.3026, 0, 0.4301], ["O", "4i", 0.3483, 0, 0.9044]], "relaxed_in": "r²SCAN+U (U = 1 eV on Cr)", "starting_structure": "a calculated one from the Alexandria database"}, "values": {"anisotropy_constant_MJ_per_m3": 0.22, "anisotropy_energy_meV_per_magnetic_atom": 0.16, "easy_axis": "[1 0 0.87]", "hard_axis": "[−0.15 0 1]", "direction_is_clear_of_the_known_error": null, "orbital_moments_μB": {"spins along [1 0 0.87]": {"Cr": -0.033, "Nb": -0.004}, "spins along b": {"Cr": -0.026, "Nb": -0.003}}}, "ground_state": {"method": "r²SCAN+U", "program": "dft", "energy_above_hull_meV_per_atom": 60, "magnetic_order": "antiferromagnetic"}, "notes_on_the_results": {"notes": ["In the calculated order, spins are parallel out to 5.27 Å, and opposed in all of the Cr–Cr pairs at 6.65 Å and in all at 6.67 Å. The real crystal's pattern can be another.", "These values may be far off, even in sign, since it is an insulator whose Cr has 4 of one spin's d orbitals, and none of the other's, over 80% full.", "Spin–orbit coupling is added to the collinear state by second variation. In r²SCAN the spin moments within atomic spheres are Cr ±3.06, Nb ±0.05 μB. This calculation leaves out the U, so its moments and gap differ from the ground state's. Without spin–orbit coupling, and on a rough k-mesh, the gap is about 1.0 eV.", "The easiest direction comes out as [1 0 0.87]. Spins along b cost 0.156 meV per magnetic atom more, and along [−0.15 0 1], the hardest, 0.572. The barrier between the first two is K = 0.222 MJ/m³. In our tests on insulators semilocal functionals have missed by as much as this K, so which direction is easiest is in some doubt.", "In meV per magnetic atom, the energy along b less that along [1 0 0.87] is made of +0.197 from spin–orbit coupling in second variation and −0.041 from the dipolar fields between the atoms (without a sample's shape). Half the change in each element's spin–orbit energy is Cr +0.177, Nb +0.021, O +0.000. That splits what two elements cause together equally between them, and would add up to the first part if second order were exact.", "Orbital moments are means over a site's atoms, projected on orthogonalised (Löwdin) atomic orbitals, in second variation, and positive where parallel to the atom's spin.", "The dipolar part is summed over the spin density of the run without spin–orbit coupling. It leaves out each atom's field on itself, taking an atom to be all the points that lie nearest to it. With touching spheres as the atoms, it would be −0.025 meV per magnetic atom, in place of −0.041.", "In its projected form, r²SCAN sees the spin density only along the direction that is being tested, so a tilt of the spins away from that direction has no exchange field.", "The finest k-mesh has 784 points, with a smearing of 0.05 eV. The directions are compared by their free energies at that smearing. The PAW data and the cutoff, of 594 eV, are the defaults of the DFT code.", "The remaining notes are on the crystal's structure and ground state.", "Another structure of this formula, one built by analogy with a form of CrTa₂O₆, in space group P4_2/mnm, lies 56 meV per atom below the crystal."]}, "run_times": {"this_property": ["r²SCAN single point, 2 runs (18 atoms, spin-polarised): 21 s (54 k-points) and 24 s (98 k-points) on 4 vCPUs (Intel Xeon).", "NumPy and SciPy, dipolar sum over the spin density: 8 s on 4 vCPUs (Intel Xeon).", "r²SCAN single point with force-theorem magnetic anisotropy, continued from the converged state, 2 runs (18 atoms, 98 k-points, spin-polarised): 77 s and 5.0 min (784-point k-mesh for the non-self-consistent bands) on 4 vCPUs (Intel Xeon).", "Together these used 29 vCPU-minutes."]}}